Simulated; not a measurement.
{"formula": "Ba6Sn2NS", "space_group": "Fm-3m", "property": "relaxed structure and formation energy", "method": {"name": "r²SCAN+rVV10", "program": "dft"}, "notes": ["A learned potential took the relaxation's first steps, and DFT finished it. No distortion of lower symmetry was looked for, except any that an order of spins or orbitals brings, so the crystal may be unstable against one.", "The values with spin–orbit coupling rest on a further run, with no atom moved and the spins started along c. All the others leave it out.", "The hull is built from a list of measured and predicted phases of these elements, in the same method. Most of those were relaxed by a learned potential and then loosely by DFT, which in a few left the potential's cell as it was.", "The states at the Fermi level are averaged over about 0.1 eV.", "Our list of phases has no other structure of this formula, so none was compared."], "caution": "Some of these results are doubtful; see the notes after them.", "structure": {"cell": {"a": 11.463}, "sites": [["Ba", "24e", 0.2359, 0, 0], ["Sn", "8c", 0.25, 0.25, 0.25], ["N", "4a", 0, 0, 0], ["S", "4b", 0.5, 0.5, 0.5]], "relaxed_in": "r²SCAN+rVV10", "before_relaxation": {"source": "a calculated one from the Alexandria database", "space_group": "Fm-3m", "cell": {"a": 11.633}, "sites": [["Ba", "24e", 0.2368, 0, 0], ["Sn", "8c", 0.25, 0.25, 0.25], ["N", "4a", 0, 0, 0], ["S", "4b", 0.5, 0.5, 0.5]]}}, "values": {"formation_energy_eV_per_atom": -1.05, "energy_above_hull_meV_per_atom": 84, "cohesive_energy_eV_per_atom": 3.87, "band_gap_eV": 0.0, "states_at_fermi_level_per_eV_per_atom": 0.79, "unenhanced_sommerfeld_coefficient_mJ_per_K2_per_mol_of_atoms": 1.85, "density_g_per_cm3": 4.88, "volume_Å3_per_atom": 37.65, "magnetic_order": "ferromagnetic", "kind_of_order_is_decided_in_this_method": false, "net_moment_μB_per_formula_unit": 0.23, "formation_energy_with_spin_orbit_eV_per_atom": -1.052, "band_gap_with_spin_orbit_eV": 0.0, "states_at_fermi_level_with_spin_orbit_per_eV_per_atom": 0.74, "dimensions_of_bonding": 3, "is_polar": false, "nearest_neighbours_Å": {"Ba–N": 2.7, "Ba–S": 3.03, "Ba–Sn": 4.06}, "neighbours": {"Ba": "1 N at 2.70 Å, 1 S at 3.03 Å (N–Ba–S 180°), 4 Ba at 3.82 Å and 4 Sn at 4.06 Å", "Sn": "12 Ba at 4.06 Å [cuboctahedron]", "N": "6 Ba at 2.70 Å [NBa₆ octahedron]", "S": "6 Ba at 3.03 Å [SBa₆ octahedron]"}, "lowest_mixture_of_other_formulas": [{"formula": "Ba9Sn3N2", "space_group": "P-3m1", "share_of_atoms": 0.7, "formation_energy_eV_per_atom": -0.795, "structure_is_from": "Alexandria"}, {"formula": "BaS", "space_group": "Fm-3m", "share_of_atoms": 0.2, "formation_energy_eV_per_atom": -2.448, "structure_is_from": "the Materials Project"}, {"formula": "BaSn", "space_group": "Cmcm", "share_of_atoms": 0.1, "formation_energy_eV_per_atom": -0.87, "structure_is_from": "the Materials Project"}], "energy_above_that_mixture_meV_per_atom": 84}, "notes_on_the_results": {"notes": ["The formation energy is relative to bcc Ba, grey Sn, N₂ molecules and orthorhombic S₈.", "The magnetic order is undecided, since the lowest states are too close to rank with confidence. DFT often gives a metal weak moments that the real one lacks, so this one's may not be real."], "on_the_method": {"known_error": "On compounds with a large volume per atom in our tests, it missed measured formation enthalpies by 0.06 eV per atom and volumes by 1.7% on average. Its competing phases and elements may have used any of our builds. Put on one zero, their energies agreed within 0.13 meV per atom in nine of ten, but about one magnetic run in fifty ended in another state."}}, "run_times": {"relaxation_and_ground_state": ["The learned potential PET-MAD, first guess at the structure, which DFT may not use (10 atoms): 12 s on 4 vCPUs (Intel Xeon).", "r²SCAN+rVV10 single point, 6 runs (10 atoms): from 8 s (5×5×5 k-mesh, light settings) to 17 s (5×5×5 k-mesh, spin-polarised, light settings) on 4 vCPUs (AMD EPYC), summing to 81 s.", "r²SCAN+rVV10 single point (20 atoms, 54 k-points, spin-polarised, light settings): 12 s on 16 vCPUs (AMD EPYC).", "r²SCAN+rVV10 relaxation, 4 runs (10 atoms): from 8 s (6×6×6 k-mesh, 2 steps) to 19 s (5×5×5 k-mesh, spin-polarised, 5 steps) on 16 vCPUs, summing to 51 s.", "r²SCAN+rVV10 single point with band energies (10 atoms, 6×6×6 k-mesh, bands at 29 k-points, spin-polarised): 12 s on 16 vCPUs (AMD EPYC).", "r²SCAN+rVV10 single point with density of states, 2 runs (10 atoms, 4×4×4 k-mesh, 8×8×8 k-mesh for the density of states, spin-polarised): 11 to 15 s each on 16 vCPUs (AMD EPYC).", "r²SCAN+rVV10+SOC single point with density of states (10 atoms, 4×4×4 k-mesh, 8×8×8 k-mesh for the density of states): 44 s on 16 vCPUs (AMD EPYC).", "Together these used 45 vCPU-minutes."]}}